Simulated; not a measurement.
{"formula": "Ag2SnTe2Se", "space_group": "Cmc2_1", "property": "point defect", "of": {"defect": "N on Se's site"}, "method": {"name": "r²SCAN+rVV10 supercell at one k-point, searched from several starting structures in PBEsol, corrected for its size, and set against HSE06's band edges", "program": "VASP 6.6.1, with our DFT code for the band edges and the permittivity, and pydefect 0.10.1 for the correction", "known_error": "Twenty-four acceptors' levels were 0.26 eV from measured ones on average, and mostly too deep; formation energies were 0.5 eV off for Schottky and Frenkel pairs, nearly all in halides, and a like calculation of neutral oxygen vacancies was 0.8 eV off."}, "notes": ["Charges from +1 to −1 were calculated, in a supercell of 48 atoms whose images lie 10.5 Å apart. There, at one mean-value k-point, away from Γ, VASP relaxed eight defect structures with PBEsol, and then, with r²SCAN+rVV10, the best at each charge that the defect held. A relaxation stops, often at its first step in the second functional, once it is predicted to gain under 4 meV more in the first or 8 meV in the second, and that gain is counted. One that runs out of steps may have up to 50 meV left. The size correction (after Kumagai and Oba) uses a static permittivity of 12.0 to 14.3 by axis, from our DFT code's perturbation theory with r²SCAN. That functional gives this crystal a direct gap of only 0.20 eV, so the permittivity is a rough one, from a coarse k-mesh that avoids the points of high symmetry.", "Only the nearest neighbours are listed, so longer bonds may be left out.", "The remaining notes are on the crystal's structure and ground state.", "The ground state's two gaps alone don't show whether spin–orbit coupling has inverted the bands.", "r²SCAN+rVV10 puts Cu's and Ag's filled d levels too high, so such a compound's gap is typically 0.6 to 1.1 eV too narrow, and can close."], "caution": "Some of these results are doubtful; see the notes after them.", "values": {"host_band_gap_eV": 0.54, "stable_charges": [0, -1], "transition_levels": [{"charges": "0/-1", "above_valence_band_eV": 0.08, "below_conduction_band_eV": 0.45, "kind": "shallow acceptor"}], "formation_energy_with_fermi_level_at_valence_band_top_eV": {"0": 2.98, "-1": 3.06}, "formation_energy_with_fermi_level_in_mid_gap_eV": 2.79, "growth_for_these_energies": {"favours_the_defect": "most", "chemical_potentials_from_elements_at_0_K_eV": {"N": -1.03, "Se": -0.31}, "in_equilibrium_with": ["the phases into which the crystal would decompose, in its place", "N₂ gas at 1000 K and 1 bar", "elemental Te", "solid Ag₂Te from the Materials Project", "solid SnSe₂ from the Materials Project", "solid AgSnTe₂ (structure by analogy)"]}}, "structure": {"cell": {"a": 13.449, "b": 7.629, "c": 7.246}, "sites": [["Ag", "8b", 0.1559, 0.1683, 0], ["Sn", "4a", 0, 0.3402, 0.494], ["Te", "8b", 0.1681, 0.1746, 0.379], ["Se", "4a", 0, 0.3385, 0.8631]], "relaxed_in": "r²SCAN+rVV10", "starting_structure": "a calculated one from the Alexandria database"}, "ground_state": {"method": "r²SCAN+rVV10", "program": "our DFT code", "energy_above_hull_meV_per_atom": 58, "magnetic_order": "none"}, "notes_on_the_results": {"notes": ["Aligned by the mean electrostatic potential, HSE06's valence-band top lies 0.27 eV below r²SCAN+rVV10's, and its conduction-band bottom 0.11 eV above r²SCAN+rVV10's, whose gap is 0.16 eV with the supercell's settings. These values leave out spin–orbit coupling, which narrows the ground state's gap by 0.09 eV. Unless it is said below, a deep level stays put while those edges move, so its depth changes by that edge's shift.", "The level (0/−1) is shallow: no deeper state of its hole was found by a search that began in PBEsol, and a hydrogen-like model with a calculated band mass of 1 free-electron masses binds it by roughly 0.082 eV.", "At a charge of −1, it has 2 Sn at 2.07 Å and 2 Ag at 2.29 Å, where Se had 2 Sn at 2.63 to 2.67 Å and 2 Ag at 2.66 Å, and lies 0.3 Å off the site.", "These energies put the crystal 58 meV per atom above its competing phases of other formulas, so it is taken as level with them, which narrows the chemical potentials' range or fixes them.", "N₂ is taken as no richer than at 1000 K and 1 bar, and all else is at 0 K. No growth is in equilibrium with so unstable a crystal. Its own atoms' chemical potentials are on average 0.06 eV higher than those that are used, and one element's may be many times that, which would shift the formation energies, but not the levels."]}, "run_times": {"this_property": ["Our DFT code, r²SCAN single point, 2 runs (12 atoms): 32 s (36 k-points) and 43 s (5×5×5 k-mesh) on 4 vCPUs (Intel Xeon).", "Our DFT code, r²SCAN single point with band energies, 2 runs (12 atoms, 72 k-points): 37 s (bands at 11 k-points) and 3.5 min (bands at 76 k-points) on 4 vCPUs.", "Our DFT code, HSE06 single point with band energies, 2 runs (12 atoms, 48 k-points): 4.6 min (bands at 2 k-points) and 5.1 min (bands at 4 k-points) on 16 vCPUs (AMD EPYC).", "Our DFT code, HSE06 single point (12 atoms, 48 k-points): 3.4 min on 16 vCPUs (AMD EPYC).", "Our DFT code, r²SCAN single point with band energies (12 atoms, 64 k-points, bands at 4 k-points): 21 s on 4 vCPUs (AMD EPYC).", "Our DFT code, r²SCAN DFPT permittivity and Born charges with their ground state (12 atoms, 3×3×3 k-mesh): 3.4 min on 16 vCPUs (AMD EPYC).", "Our DFT code, r²SCAN DFPT Γ-point phonons with their ground state (12 atoms, 3×3×3 k-mesh): 40 min on 16 vCPUs (AMD EPYC).", "pydefect, finite-size charge corrections, 7 runs: 2 s each on 4 vCPUs (AMD EPYC), summing to 14 s.", "Its runs, timed or not, include those on the perfect crystal, and any on an element, but not those behind its hull of competing phases."]}}